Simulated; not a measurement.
{"formula": "K4Al3Si3O12", "space_group": "P-43n", "property": "lattice thermal conductivity", "of": {"temperature_K": 300}, "method": {"name": "the phonons' Boltzmann equation with three-phonon, four-phonon and isotope scattering but none by electrons or spins, and wave-like tunnelling between branches, on forces from r²SCAN", "program": "The DFT code, phono3py 4.13 and FourPhonon 1.3, with our own scripts for the force constants", "known_error": "In our test of r²SCAN near 300 K on 44 crystals that are bonded in three dimensions, it lay typically 13% above single crystals' measured values and 50% above polycrystals', and one in ten was off by a factor of 2. None of those was a metal or a magnet, or held hydrogen."}, "notes": ["The crystal is taken as perfectly ordered, and any mixing of its elements on one kind of site, as in a solid solution, would usually lower the conductivity, and greatly if their masses differ widely.", "The conductivity is a mean over directions, for the perfect lattice as it is at 0 K, whether or not that survives to this temperature.", "The force constants were fitted to the forces in 32 randomly displaced supercells, without the long-range forces of Born charges, which need a gap.", "The forces are those of the ferromagnetic state that was calculated, at 0 K. Heat that the spins carry is left out, and so is their scattering of phonons. That scattering would lower the lattice's part, above all where the spins are disordered.", "In r²SCAN the crystal has no gap, or one of under 0.1 eV. Heat that electrons carry, which is most of a good metal's, is left out, and so is their scattering of phonons. In our test, InAs, InSb and black phosphorus, whose calculated gaps are under 0.1 eV, came within 13% of their measured conductivities. Cu, TiC and θ-TaN came within 15% of the lattice's part in published calculations that have that scattering, but W was 4 times as high. Al was about 2 to 3.5 times as high as published even without it. TiN, HfN, TaC and NbC, which were checked for their high values, were 4 to 9 times as high as published lattice parts.", "The strongest bonds set the cubic forces' share, which says little of a loosely held atom.", "The carriers' medians are weighted by the heat that each mode carries, and that of the free path needn't be the product of the other two. These medians follow whichever modes still carry the heat, so more scattering can raise them.", "Branches are counted from the lowest at each wavevector.", "The phonons' mesh has 125 wavevectors, and a listed mode's share of the heat is that of all its equivalent wavevectors together. The modes nearest Γ also stand for the longer waves that the mesh misses, so their shares, and those of the lowest frequencies, depend on the mesh.", "Tunnelling between branches is in the conductivity, and is left out of the shares of the heat and of the medians.", "The heat capacity and the diffusivity too are the vibrations' alone.", "The supercells' electrons are smeared by 0.2 eV, which weakens any anomaly that comes from the Fermi surface.", "Wavevectors q are in the reciprocal axes of the conventional cell.", "The remaining notes are on the crystal's structure and ground state.", "Without a U, r²SCAN can turn an insulating oxide or halide with moments into a metal.", "r²SCAN can give a metal moments that are too large, or that the real one lacks, and can choose the wrong order."], "caution": "The crystal's structure or ground state is in some doubt; see the notes after the results.", "values": {"conductivity_W_per_m_K": 2.1, "isotopically_pure_conductivity_W_per_m_K": 2.1, "conductivity_in_100_nm_grains_W_per_m_K": 1.8, "frequency_below_which_heat_is_carried_in_100_nm_grains_cm-1": {"50%": 67, "90%": 446}, "percent_of_heat_by_the_lowest_three_branches_in_100_nm_grains": 55, "lattice_thermal_diffusivity_mm2_per_s": 1.3, "isochoric_heat_capacity_MJ_per_m3_K": 1.59, "heat_carriers": {"median_free_path_nm": 17, "median_speed_km_per_s": 3.3, "median_lifetime_ps": 5.7, "percent_of_heat_capacity_that_carries_half_the_heat": 0.87}, "frequency_below_which_heat_is_carried_cm-1": {"50%": 59, "90%": 411}, "percent_of_heat_by_frequency_cm-1": {"0 to 50": 42, "50 to 100": 26, "100 to 150": 7, "150 to 200": 4, "200 to 250": 3, "250 to 300": 1, "300 to 350": 3, "350 to 400": 3, "400 to 450": 3, "450 to 500": 3, "over 500": 5}, "percent_of_heat_by_branch": {"1": 28, "2": 23, "3": 12, "4": 1, "5": 0, "6": 0, "7 to 132": 35}, "modes_that_carry_the_most_heat": [{"branch": 1, "at": "q = (1/5, 1/5, 0)", "equivalent_wavevectors": 12, "frequency_cm-1": 36, "speed_km_per_s": 3.4, "lifetime_ps": 19, "percent_of_heat": 11.2}, {"branch": 2, "at": "q = (1/5, 0, 0)", "equivalent_wavevectors": 6, "frequency_cm-1": 31, "speed_km_per_s": 4.2, "lifetime_ps": 16, "percent_of_heat": 8.0}, {"branch": 1, "at": "q = (1/5, 0, 0)", "equivalent_wavevectors": 6, "frequency_cm-1": 31, "speed_km_per_s": 4.2, "lifetime_ps": 16, "percent_of_heat": 8.0}, {"branch": 2, "at": "q = (2/5, 1/5, 0)", "equivalent_wavevectors": 24, "frequency_cm-1": 60, "speed_km_per_s": 3.3, "lifetime_ps": 6.4, "percent_of_heat": 5.5}, {"branch": 3, "at": "q = (1/5, 0, 0)", "equivalent_wavevectors": 6, "frequency_cm-1": 44, "speed_km_per_s": 5.1, "lifetime_ps": 5.8, "percent_of_heat": 4.4}, {"branch": 1, "at": "q = (1/5, 1/5, 1/5)", "equivalent_wavevectors": 8, "frequency_cm-1": 47, "speed_km_per_s": 3.5, "lifetime_ps": 10, "percent_of_heat": 3.8}, {"branch": 2, "at": "q = (1/5, 1/5, 1/5)", "equivalent_wavevectors": 8, "frequency_cm-1": 47, "speed_km_per_s": 3.5, "lifetime_ps": 10, "percent_of_heat": 3.8}, {"branch": 3, "at": "q = (1/5, 1/5, 0)", "equivalent_wavevectors": 12, "frequency_cm-1": 60, "speed_km_per_s": 3.8, "lifetime_ps": 4.0, "percent_of_heat": 2.9}], "heat_capacity_weighted_anharmonic_linewidth_percent_of_frequency": 3.1, "cubic_forces_at_classical_thermal_displacements_percent_of_harmonic": 15, "four_phonon_percent_of_heat_carrying_phonons_scattering": 12, "tunnelling_percent_of_conductivity": 25}, "structure": {"cell": {"a": 9.272}, "sites": [["K", "8e", 0.1849, 0.1849, 0.1849], ["Al", "6c", 0.25, 0.5, 0], ["Si", "6d", 0.25, 0, 0.5], ["O", "24i", 0.0227, 0.3558, 0.6536]], "relaxed_in": "r²SCAN", "starting_structure": "a calculated one from the Materials Project"}, "ground_state": {"method": "r²SCAN", "program": "dft", "energy_above_hull_meV_per_atom": 16, "magnetic_order": "ferromagnetic", "kind_of_order_is_decided_in_this_method": false}, "notes_on_the_results": {"notes": ["The conductivity would be 12% higher without four-phonon scattering, and unchanged in the relaxation-time approximation.", "Our own correction for the longest sound waves, which phono3py's mesh samples poorly, gives 12% of the conductivity.", "The grains' walls are taken to scatter every phonon. The conductivity in grains includes 0.53 W/(m K) of tunnelling, which was calculated again with the walls' scattering added to the modes' widths.", "Tunnelling isn't calculated again for the mean values without four-phonon scattering and with one isotope of each element, but is held at 0.53 W/(m K).", "By the fitted force constants, the lowest optical mode at Γ is 77 cm⁻¹, with 91% of its kinetic energy on K; and the lowest mode of the waves that double the cell, at M, is 58 cm⁻¹, with 58% of its kinetic energy on K and 28% on O. A mode can be low because its atoms are heavy, so these shares needn't show which atom is held most loosely.", "A separate calculation of its harmonic spectrum, by frozen waves, found no imaginary mode at its own wavevectors.", "The remaining notes are on the crystal's structure and ground state.", "The magnetic order is undecided, since a rougher run with opposed spins, which are slight within the atomic spheres, ended near or below parallel spins and wasn't followed up."]}, "run_times": {"this_property": ["Drawing of randomly displaced supercells: 3 s on 4 vCPUs (AMD EPYC).", "r²SCAN single point, 36 runs (spin-polarised): from 80 s (132 atoms, 2×2×2 k-mesh) to 9.0 min (220 atoms, 18 k-points) on 16 vCPUs, summing to 2.3 h.", "phono3py and FourPhonon, phonon Boltzmann transport with three-phonon scattering and randomly sampled four-phonon processes, after a fit of force constants to given forces (44 atoms, 125 three-phonon q-points): 3.6 min on 16 vCPUs (AMD EPYC).", "Together these used 37 vCPU-hours."]}}